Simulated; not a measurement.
{"material": "amorphous SiO₂/largely crystalline HfO₂ with an oxide layer of 50% Pm and 50% Zr, at 3.6×10¹⁴ cations/cm²", "family": "thinner and thicker dipole layers between amorphous silica and largely crystalline hafnia", "design": {"dopant": "Pm", "codopant": "Zr", "share": 50, "cations": 4}, "added_cations_1e14_per_cm2": {"Pm": 1.81, "Zr": 1.81}, "method": "Learned potentials made this structure. NEP89 quenched the two films, and PET-MAD relaxed them, and then, with every mass set to 25 u, melted the middle of the stack at 5000 K, held it at 3200 K for 4.5 ps, cooled it to 1400 K in 9 ps and then to 100 K, and relaxed it. r²SCAN in our DFT code at 500 eV (PAW, Γ point, dipole correction) then relaxed it for up to 12 steps, towards 0.12 eV/Å. Atoms tagged 0 stayed where the potentials put them, and those tagged 2 moved as one body. The undoped stacks' and crystalline oxides' values were calculated beforehand in our DFT code, with the same PAW files. A threshold shift is the vacuum step of a blank, which is the same stack with a layer of HfO₂, less this stack's. The learned potential is poor for open 4f shells, so it melted La in place of Pm, and only the DFT relaxation tells the two apart. There Pm is trivalent, with its 4f electrons held in the core, so their levels are left out of the gap. The blank's layer has as many cations as this one. What HSE06 adds to the blank is taken from a blank with eight. No cell was tested for whether bonds still join the silica to the hafnia.", "check_against_measurements": "At this dose the method failed its check. With La, Al and Y, mean shifts from the blank were 0.165 V off, where predicting no shift gives 0.166, though the three came out in the measured order. From the stack with no layer, which wasn't the check's zero, they were 0.05 V off. The measured values were interpolated or scaled from other doses, and the other elements and quantities are unchecked at this one. No measured shift was compared for Pm. No measured shift was compared for Zr.", "limits": "There is no silicon channel, gate metal or fixed charge, and the layer was put at the interface by hand. The potentials have no explicit long-range electrostatics. PET-MAD's energies favour large dipoles more than r²SCAN's do, so it probably exaggerates differences between layers. The slab's free faces can set its gap. The melt's height is fixed by an assumed volume for each oxide, which the added thickness mostly repeats.", "note": "This is one small glass. Its step scatters from glass to glass by 0.6 to 1.2 V, depending on the layer, so only the mean of many is a prediction. A state's shares are as our DFT code divides it among the atoms, and another division would give other shares.", "caution": "Some of these results are doubtful; see the notes after them.", "zero_of_the_shifts": "The blank only adds HfO₂ to HfO₂, which should shift nothing, yet its vacuum step lies 0.21 ± 0.05 V from that of the stack with no layer, for an unknown cause. So the zero of these shifts is unsure by about that much, and those from the blank were mostly more negative than the measured ones.", "threshold_shift_of_all_cells_V": {"mean": -0.258, "standard_error": 0.069, "cells": 127, "mean_from_the_stack_with_no_layer": -0.045}, "r2SCAN": {"vacuum_step_hafnia_less_silica_eV": -1.964, "slab_gap_eV": 4.095, "highest_filled_state_shares": {"O": 0.94, "Si": 0.04, "Hf": 0.01, "Zr": 0.0, "Pm": 0.01}, "lowest_empty_state_shares": {"O": 0.4, "Si": 0.0, "Hf": 0.59, "Zr": 0.01, "Pm": 0.0}, "threshold_shift_V": -0.282, "largest_force_left_eV_per_angstrom": 0.097, "dopants": {"Pm": {"effective_coordination_number": 4.61, "oxygen_bond_angstrom": 2.326, "share_of_its_oxygens_on_Si": 0.8, "share_of_its_oxygens_on_Hf": 0.4}, "Zr": {"effective_coordination_number": 5.25, "oxygen_bond_angstrom": 2.079, "share_of_its_oxygens_on_Si": 0.55, "share_of_its_oxygens_on_Hf": 0.55}}, "Si_O_Si_bridges": 40, "oxygens_on_one_Si": 16, "O_O_bonds": 0}, "structure_from_the_learned_potentials": {"cell_angstrom": [10.5, 10.5, 28.0], "elements": "O O O O Si Si O Si Si Si Si O O Si O O O O Si O O O Si O O O Si Si O Si Si Si Si O O O O Si O O O Si O Si O O O O Si O O O O O O Si Si O Si O O O O O Si O O O O Si O O Hf O O O O O O O O O O O O O O Hf O Hf O Hf O O Hf O O O O O Hf Hf O Hf O O O O O Hf O Hf Hf Hf O Hf O Hf O Hf O O O O O O Hf Hf Hf O Hf O O O Hf Hf Hf O O O O Hf Hf O O O O Zr Pm Pm O Zr O O O", "tags": "11100110101111110100100100100100010101110111101110000011010011101010010111211112112221122211221212112121222222211222121212121112221211212112111211111111111", "positions_angstrom": [[1.176, 2.983, 10.383], [0.352, 4.233, 16.848], [2.6, 5.546, 15.409], [1.158, 9.436, 7.41], [10.282, 9.322, 8.216], [9.422, 6.027, 13.53], [8.933, 9.61, 13.918], [3.871, 9.848, 6.724], [1.235, 2.144, 11.762], [7.702, 5.45, 6.676], [3.747, 0.224, 9.61], [4.769, 7.384, 11.241], [1.529, 5.495, 11.27], [9.551, 4.242, 15.818], [7.7, 1.113, 13.188], [6.369, 2.473, 14.952], [6.388, 6.367, 6.476], [0.009, 9.428, 9.797], [8.786, 3.986, 9.069], [4.925, 8.612, 6.554], [10.196, 4.724, 9.34], [4.45, 1.598, 9.046], [5.206, 7.167, 7.237], [7.279, 3.829, 12.878], [5.641, 7.363, 8.802], [8.546, 9.056, 5.636], [5.088, 8.909, 11.888], [4.771, 2.083, 7.532], [7.656, 3.997, 5.941], [1.18, 4.578, 9.996], [1.164, 9.407, 5.798], [3.706, 4.853, 8.132], [9.131, 0.048, 6.039], [4.698, 5.077, 9.451], [3.899, 6.18, 7.197], [8.088, 3.598, 10.457], [9.299, 10.493, 7.669], [7.715, 4.699, 11.588], [4.634, 9.992, 10.764], [8.365, 6.862, 14.407], [9.624, 7.906, 7.756], [7.413, 9.998, 13.502], [1.93, 2.9, 15.446], [6.695, 2.407, 13.395], [1.732, 8.718, 11.694], [0.422, 7.996, 5.39], [2.231, 0.361, 10.114], [6.662, 5.75, 10.964], [5.459, 6.375, 10.087], [3.931, 3.467, 7.3], [6.352, 2.299, 7.4], [4.395, 0.877, 6.489], [0.125, 0.099, 5.332], [2.744, 9.601, 5.539], [9.868, 4.696, 14.345], [1.127, 9.931, 10.87], [9.46, 7.758, 6.12], [6.66, 9.251, 12.254], [7.792, 2.586, 6.746], [8.871, 6.288, 5.9], [8.979, 5.609, 12.048], [5.371, 2.082, 12.527], [6.515, 9.722, 14.832], [8.246, 1.367, 5.757], [3.9, 2.209, 13.195], [8.867, 2.793, 7.958], [0.491, 0.636, 11.798], [2.251, 5.004, 8.831], [7.91, 5.144, 8.281], [3.13, 3.987, 15.27], [3.472, 9.816, 8.312], [0.221, 7.03, 13.702], [1.81, 2.548, 17.45], [4.212, 3.613, 16.427], [1.299, 9.571, 22.665], [5.564, 0.472, 16.76], [2.717, 6.83, 18.674], [6.489, 4.281, 17.281], [8.131, 6.194, 19.024], [6.542, 6.073, 22.667], [0.255, 9.601, 18.632], [3.138, 2.357, 19.034], [1.614, 7.821, 20.848], [9.357, 9.576, 22.615], [9.353, 6.08, 22.622], [8.188, 0.656, 17.024], [5.271, 6.039, 18.59], [5.394, 0.824, 22.236], [4.144, 4.331, 20.655], [7.986, 6.077, 21.146], [3.421, 8.74, 16.486], [4.337, 7.939, 18.43], [4.144, 0.824, 20.65], [6.869, 4.326, 20.852], [6.983, 6.185, 17.394], [6.868, 0.825, 20.851], [2.975, 9.571, 18.962], [4.1, 6.083, 22.613], [8.863, 2.808, 15.891], [0.802, 9.658, 15.191], [5.398, 4.325, 22.239], [4.336, 0.701, 18.532], [6.868, 7.825, 20.854], [4.601, 4.065, 18.396], [1.617, 0.824, 20.848], [9.396, 0.825, 20.661], [9.356, 2.575, 22.616], [6.542, 9.575, 22.668], [1.614, 4.327, 20.842], [2.732, 9.573, 21.132], [4.101, 9.576, 22.605], [9.578, 0.916, 18.536], [1.634, 9.722, 17.1], [0.151, 0.823, 22.242], [9.395, 4.327, 20.662], [5.393, 7.824, 22.24], [0.288, 2.652, 18.875], [0.152, 4.324, 22.243], [8.259, 9.531, 19.024], [0.149, 7.822, 22.246], [5.631, 2.3, 18.534], [1.298, 6.07, 22.666], [5.598, 9.548, 18.859], [1.298, 2.577, 22.659], [5.878, 7.839, 16.914], [0.429, 1.013, 16.973], [6.897, 2.308, 16.844], [2.734, 6.075, 21.134], [7.984, 9.575, 21.144], [4.101, 2.576, 22.604], [9.585, 4.304, 18.627], [6.542, 2.575, 22.663], [3.759, 3.74, 13.782], [8.494, 8.067, 16.899], [7.986, 2.575, 21.142], [9.718, 7.86, 18.582], [2.733, 2.576, 21.13], [2.57, 4.424, 18.058], [8.271, 2.631, 18.848], [9.396, 7.822, 20.662], [0.179, 6.033, 18.769], [1.672, 5.98, 17.26], [6.992, 9.532, 17.374], [4.143, 7.823, 20.652], [2.829, 1.964, 12.052], [0.487, 2.771, 13.013], [0.575, 7.731, 16.841], [4.478, 9.938, 15.157], [2.414, 6.888, 12.716], [10.308, 1.244, 14.447], [3.771, 1.032, 14.308], [9.799, 8.224, 15.144], [4.284, 8.87, 13.314], [2.952, 0.806, 17.005], [8.748, 5.277, 16.757]]}, "structure_after_r2SCAN": {"cell_angstrom": [10.5, 10.5, 28.0], "elements": "O O O O Si Si O Si Si Si Si O O Si O O O O Si O O O Si O O O Si Si O Si Si Si Si O O O O Si O O O Si O Si O O O O Si O O O O O O Si Si O Si O O O O O Si O O O O Si O O Hf O O O O O O O O O O O O O O Hf O Hf O Hf O O Hf O O O O O Hf Hf O Hf O O O O O Hf O Hf Hf Hf O Hf O Hf O Hf O O O O O O Hf Hf Hf O Hf O O O Hf Hf Hf O O O O Hf Hf O O O O Zr Pm Pm O Zr O O O", "tags": "11100110101111110100100100100100010101110111101110000011010011101010010111211112112221122211221212112121222222211222121212121112221211212112111211111111111", "positions_angstrom": [[1.033, 2.983, 10.256], [0.005, 4.409, 16.754], [2.219, 5.657, 15.293], [1.158, 9.436, 7.41], [10.282, 9.322, 8.216], [9.334, 6.22, 13.397], [8.702, 9.879, 13.894], [3.871, 9.848, 6.724], [0.962, 2.212, 11.672], [7.702, 5.45, 6.676], [3.694, 0.25, 9.594], [4.66, 7.386, 11.226], [1.496, 5.464, 11.26], [9.233, 4.383, 15.683], [7.359, 1.267, 13.114], [6.016, 2.695, 14.844], [6.388, 6.367, 6.476], [-0.014, 9.42, 9.795], [8.786, 3.986, 9.069], [4.925, 8.612, 6.554], [10.163, 4.799, 9.304], [4.45, 1.598, 9.046], [5.206, 7.167, 7.237], [7.187, 3.972, 12.855], [5.641, 7.363, 8.802], [8.546, 9.056, 5.636], [4.937, 8.908, 11.881], [4.771, 2.083, 7.532], [7.656, 3.997, 5.941], [1.139, 4.593, 9.953], [1.164, 9.407, 5.798], [3.706, 4.853, 8.132], [9.131, 0.048, 6.039], [4.686, 5.075, 9.453], [3.899, 6.18, 7.197], [8.068, 3.629, 10.458], [9.299, 10.493, 7.669], [7.686, 4.771, 11.542], [4.526, 10.022, 10.786], [8.229, 7.08, 14.194], [9.624, 7.906, 7.756], [7.164, 10.166, 13.472], [1.418, 3.01, 15.209], [6.439, 2.612, 13.31], [1.746, 8.779, 11.645], [0.422, 7.996, 5.39], [2.176, 0.42, 10.074], [6.628, 5.822, 10.946], [5.404, 6.396, 10.082], [3.931, 3.467, 7.3], [6.352, 2.299, 7.4], [4.395, 0.877, 6.489], [0.125, 0.099, 5.332], [2.744, 9.601, 5.539], [9.73, 4.942, 14.301], [1.092, 9.978, 10.844], [9.46, 7.758, 6.12], [6.492, 9.294, 12.272], [7.792, 2.586, 6.746], [8.871, 6.288, 5.9], [8.955, 5.7, 11.937], [5.125, 2.413, 12.381], [6.273, 9.887, 14.808], [8.246, 1.367, 5.757], [3.68, 2.38, 13.106], [8.867, 2.793, 7.958], [0.381, 0.644, 11.757], [2.251, 5.004, 8.831], [7.91, 5.144, 8.281], [2.655, 4.079, 15.12], [3.472, 9.816, 8.312], [0.117, 7.241, 13.578], [1.482, 2.761, 17.3], [3.524, 3.578, 16.412], [0.908, 9.787, 22.532], [5.238, 0.688, 16.647], [2.332, 7.099, 18.517], [5.905, 4.494, 16.995], [7.736, 6.378, 18.876], [6.15, 6.289, 22.534], [-0.113, 9.818, 18.51], [2.768, 2.562, 18.918], [1.222, 8.037, 20.715], [8.966, 9.792, 22.482], [8.962, 6.296, 22.489], [7.843, 0.875, 16.933], [4.89, 6.234, 18.486], [5.003, 1.039, 22.103], [3.753, 4.546, 20.522], [7.595, 6.292, 21.012], [3.101, 8.925, 16.403], [3.989, 8.15, 18.311], [3.752, 1.039, 20.517], [6.478, 4.541, 20.719], [6.572, 6.332, 17.254], [6.477, 1.04, 20.718], [2.615, 9.799, 18.848], [3.708, 6.299, 22.48], [8.581, 2.933, 15.632], [0.564, 9.887, 15.074], [5.006, 4.541, 22.106], [3.991, 0.916, 18.402], [6.476, 8.041, 20.721], [4.173, 4.27, 18.286], [1.226, 1.039, 20.715], [9.005, 1.041, 20.528], [8.964, 2.79, 22.483], [6.151, 9.791, 22.534], [1.223, 4.543, 20.709], [2.34, 9.788, 20.998], [3.709, 9.792, 22.472], [9.245, 1.132, 18.404], [1.306, 9.935, 17.003], [-0.24, 1.039, 22.11], [9.004, 4.543, 20.53], [5.002, 8.04, 22.107], [-0.062, 2.849, 18.771], [-0.239, 4.54, 22.11], [7.891, 9.71, 18.894], [-0.242, 8.038, 22.113], [5.265, 2.536, 18.417], [0.907, 6.286, 22.533], [5.242, 9.757, 18.714], [0.907, 2.793, 22.526], [5.537, 8.025, 16.787], [0.093, 1.221, 16.857], [6.535, 2.51, 16.734], [2.343, 6.29, 21.001], [7.593, 9.791, 21.011], [3.71, 2.791, 22.471], [9.244, 4.502, 18.508], [6.151, 2.79, 22.53], [3.464, 3.888, 13.736], [8.182, 8.269, 16.729], [7.595, 2.79, 21.009], [9.34, 8.08, 18.443], [2.342, 2.792, 20.996], [2.154, 4.679, 18.056], [7.895, 2.886, 18.652], [9.005, 8.038, 20.528], [-0.21, 6.255, 18.618], [1.301, 6.184, 17.144], [6.669, 9.727, 17.228], [3.752, 8.039, 20.519], [2.534, 2.113, 12.062], [0.03, 2.871, 12.773], [0.253, 7.952, 16.725], [4.21, 10.029, 15.052], [2.247, 6.939, 12.65], [10.052, 1.446, 14.371], [3.644, 1.154, 14.174], [9.58, 8.432, 15.003], [4.105, 8.858, 13.296], [2.606, 1.005, 16.886], [8.315, 5.33, 16.63]]}, "notes_on_the_results": {"known_limit": "Where our DFT code holds a lanthanide's 4f shell in the core, it uses pslibrary's PAW files with an added f projector. That projector was set by agreement with VASP, so a repeat in VASP isn't wholly independent. "}, "run_times": ["melt and quench of 2 cells with the learned potential PET-MAD, 64 runs (155 atoms): 2,363 to 4,359 s each on 4 vCPUs (AMD EPYC, Intel Xeon).", "r²SCAN relaxation in our DFT code, 127 runs (155 atoms): 109 to 729 s each on 16 vCPUs (AMD EPYC, Intel Xeon).", "HSE06 single point in our DFT code, 4 runs (155 atoms): 402 to 594 s each on 16 vCPUs (AMD EPYC)."]}